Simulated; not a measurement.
{"formula": "PbSe", "space_group": "Fm-3m", "property": "a dopant's or impurity's charge states, levels and formation energy", "of": {"defect": "interstitial Cr"}, "series": ["Guests between the atoms in PbSe (Fm-3m)", "Cr between the atoms in different crystals"], "results": {"r²SCAN+rVV10": {"method": {"name": "r²SCAN+rVV10 supercell at one k-point, searched from several starting structures in PBEsol, corrected for its size, and set against HSE06's band edges, with the energies of the states that are stable or nearly so from a larger supercell of 128 atoms at four k-points", "program": "VASP 6.6.1 for the supercells and the alignment of the band edges, and our DFT code for the host's permittivities, gap in HSE06 and competing phases, with our own scripts for the search, the relaxations and the size correction", "known_error": "As it's run here, against 10 measured levels of interstitials (all in Si or Ge), this method was 0.08 eV off on average, or 7% of the gap (18% at worst), where guessing mid-gap is 27% off. Any that it didn't find in the gap (2) count as at its edge. That passed our mark. For impurities of all sorts it missed our pass mark in Ge, since it lacked over a fifth of the levels and it often mistook the change from one guest to another: 29 levels were 24% of the gap off on average, and mostly too high. The tests of the method as it's run here weren't blind: the calculation, and our rules for which values count, were refined after results on those cases had been seen, though nothing was fitted to them. Formation energies were checked only for 8 interstitial 3d metals in Si, and were 0.43 eV (16%) from measured ones on average, and mostly too low.", "formation_energies": "They are VASP's, all shifted by under 0.01 eV, which is our DFT code's difference from it on single points at a charge of +1, each with its own elements. That is because VASP's PAW files here are lighter."}, "values": {"host_band_gap_in_HSE06_eV": 0.72, "stable_charges": [2, 1, 0], "further_charges_may_be_stable": true, "transition_levels": [{"charges": "+2/+1", "above_valence_band_eV": 0.19, "below_conduction_band_eV": 0.53}, {"charges": "+1/0", "above_valence_band_eV": null, "below_conduction_band_eV": null}], "formation_energy_with_fermi_level_at_valence_band_top_eV": {"+3": 0.66, "+2": 0.58, "+1": 0.77, "0": null}, "formation_energy_with_fermi_level_in_mid_gap_eV": 1.13, "growth_for_these_energies": {"favours_the_defect": "most", "chemical_potentials_from_elements_at_0_K_eV": {"Cr": -0.17}, "in_equilibrium_with": ["elemental Pb", "solid Cr₃Se₄ from the Materials Project"]}, "unpaired_electrons": {"+2": 4, "+1": 5}, "capture_of_a_carrier": {"check_of_the_relaxation_energy": {"method": "r²SCAN+rVV10 in VASP, on its own structures, corrected for each cell's size", "in_the_first_supercell_at_one_k_point_eV": 0.22, "in_128_atoms_with_four_k_points_eV": 0.25}, "charge_before": 2, "captures": "electron", "zero_phonon_line_eV": 0.53, "relaxation_energy_eV": 0.22, "mean_phonon_energy_meV": 14, "huang_rhys_factor": 14.9, "classical_barrier_to_nonradiative_capture_eV": 0.12, "emission_peak_if_radiative_eV": 0.32, "emission_width_at_300_K_eV": 0.25}}, "bader_charges": {"method": "Bader's partition of r²SCAN+rVV10's density in our DFT code, on VASP's structures and spins, in units of e. They are usually much smaller than formal charges.", "by_the_cell's_charge": {"+2": {"guest": 1.0, "nearest_neighbours": [{"element": "Pb", "count": 3, "mean_charge": 0.88, "in_the_perfect_crystal": 0.96}, {"element": "Se", "count": 4, "mean_charge": -0.96, "in_the_perfect_crystal": -0.96}]}, "+1": {"guest": 0.85, "nearest_neighbours": [{"element": "Pb", "count": 4, "mean_charge": 0.86, "in_the_perfect_crystal": 0.96}, {"element": "Se", "count": 4, "mean_charge": -0.99, "in_the_perfect_crystal": -0.96}]}}}, "second_code": {"method": "Our DFT code repeated the stable states in r²SCAN+rVV10 as single points on VASP's structures and spins, with its own PAW files and its own energies of the elements. It then searched each for a lower electronic state, with the spin free and the atoms held. The structures, the band edges, any change in a larger supercell and any hydrogen-like estimate are taken from the first calculation, so those aren't checked.", "levels_above_valence_band": {"(+2/+1)": {"VASP_eV": 0.19, "dft_eV": 0.2, "difference_as_percent_of_the_gap": 2.4}}, "formation_energy_from_the_elements_in_mid_gap": {"VASP_eV": 0.96, "dft_eV": 0.96, "difference_as_percent": 0.4}, "search_by_charge": {"+2": "It found no state more than 0.05 eV lower.", "+1": "It found no state more than 0.05 eV lower."}}}, "HSE06": {"method": {"name": "HSE06 supercell at one k-point, with the atoms relaxed from where r²SCAN+rVV10 left them after a search in PBEsol, and corrected for its size, with r²SCAN+rVV10's changes of energy in a larger supercell of 128 atoms at four k-points", "program": "Our DFT code, after the semilocal runs in VASP 6.6.1, with our own scripts for the search, the relaxations and the size correction", "known_error": "As it's run here, against 9 measured levels of interstitials (all in Si or Ge), this method was 0.13 eV off on average, or 12% of the gap (28% at worst), where guessing mid-gap is 26% off. Any that it didn't find in the gap (2) count as at its edge. That missed our pass mark, since it lacked over a fifth of the levels. It gave no value for 1 more. For impurities of all sorts it missed our pass mark in Ge, since it lacked over a fifth of the levels and it often mistook the change from one guest to another: 30 levels were 24% of the gap off on average, and mostly too high. The tests of the method as it's run here weren't blind: the calculation, and our rules for which values count, were refined after results on those cases had been seen, though nothing was fitted to them."}, "values": {"host_band_gap_eV": 0.72, "stable_charges": [2, 1, 0], "further_charges_may_be_stable": true, "transition_levels": [{"charges": "+2/+1", "above_valence_band_eV": 0.21, "below_conduction_band_eV": 0.51}, {"charges": "+1/0", "above_valence_band_eV": null, "below_conduction_band_eV": null}], "capture_of_a_carrier": {"check_of_the_relaxation_energy": {"method": "r²SCAN+rVV10 in VASP, on its own structures, corrected for each cell's size", "in_the_first_supercell_at_one_k_point_eV": 0.22, "in_128_atoms_with_four_k_points_eV": 0.25}, "charge_before": 2, "captures": "electron", "zero_phonon_line_eV": 0.51, "relaxation_energy_eV": 0.29, "mean_phonon_energy_meV": 16, "huang_rhys_factor": 18.2, "classical_barrier_to_nonradiative_capture_eV": 0.04, "emission_peak_if_radiative_eV": null, "emission_width_at_300_K_eV": null}}}, "DD-RSH-CAM": {"method": {"name": "DD-RSH-CAM supercell at one k-point, with the atoms relaxed from where r²SCAN+rVV10 left them after a search in PBEsol, and also from where the other hybrid did, and corrected for its size, with r²SCAN+rVV10's changes of energy in a larger supercell of 128 atoms at four k-points", "program": "Our DFT code, after the semilocal runs in VASP 6.6.1, with our own scripts for the search, the relaxations and the size correction", "known_error": "As it's run here, against 9 measured levels of interstitials (all in Si or Ge), this method was 0.23 eV off on average, or 20% of the gap (54% at worst), and mostly too high, where guessing mid-gap is 26% off. Any that it didn't find in the gap (2) count as at its edge. That missed our pass mark, since it lacked over a fifth of the levels. It gave no value for 1 more. For impurities of all sorts it missed our pass mark in Ge, since it lacked over a fifth of the levels and it often mistook the change from one guest to another: 30 levels were 23% of the gap off on average, and mostly too high. The tests of the method as it's run here weren't blind: the calculation, and our rules for which values count, were refined after results on those cases had been seen, though nothing was fitted to them."}, "values": {"host_band_gap_eV": 0.54, "stable_charges": [2, 1, 0], "further_charges_may_be_stable": true, "transition_levels": [{"charges": "+2/+1", "above_valence_band_eV": 0.24, "below_conduction_band_eV": 0.29}, {"charges": "+1/0", "above_valence_band_eV": null, "below_conduction_band_eV": null}], "capture_of_a_carrier": {"check_of_the_relaxation_energy": {"method": "r²SCAN+rVV10 in VASP, on its own structures, corrected for each cell's size", "in_the_first_supercell_at_one_k_point_eV": 0.22, "in_128_atoms_with_four_k_points_eV": 0.25}, "charge_before": 2, "captures": "electron", "zero_phonon_line_eV": 0.29, "relaxation_energy_eV": 0.28, "mean_phonon_energy_meV": 15, "huang_rhys_factor": 19.2, "classical_barrier_to_nonradiative_capture_eV": 0.0, "emission_peak_if_radiative_eV": null, "emission_width_at_300_K_eV": null}}}}, "agreement": "The functionals r²SCAN+rVV10, HSE06 and DD-RSH-CAM agree that this defect can turn positive (a donor level), and that it is stable at a charge of +2, +1 and 0. A level counts here however deep it is, and needn't dope the crystal. Further charges may be stable in each. The one level that can be compared is (+2/+1): r²SCAN+rVV10, HSE06 and DD-RSH-CAM put it 26%, 29% and 44% of the way up their gaps, and differ by 18% of the gap. Levels that aren't settled in r²SCAN+rVV10, HSE06 and DD-RSH-CAM are left out of this comparison, and may differ more. These results aren't independent: the hybrids start from r²SCAN+rVV10's structures and spins, or from each other's, and try no other charge, and r²SCAN+rVV10 takes HSE06's band edges.", "formation_energy_from_the_elements_in_mid_gap": {"about": "The guest comes from its element at 0 K, and any atom that it replaces returns to its own, so no compound limits their chemical potentials. The Fermi level is in the middle of HSE06's gap, and each method has its own lowest charge there. The elements have r²SCAN's structures and magnetic orders in each method, but for weak moments and moves worth under 0.05 eV, and any change that r²SCAN found in a larger supercell is added in each. Unless it's noted otherwise, the r²SCAN and rev-vdW-DF2 values are VASP's, shifted by our DFT code's difference from it on single points in r²SCAN. The HSE06 value comes from the same code and supercells as its levels, with no dispersion forces. The rev-vdW-DF2 value comes from single points in VASP on r²SCAN's structures and spins, at each charge within 0.5 eV of the lowest in r²SCAN. HSE06's and rev-vdW-DF2's formation energies haven't been checked against measurements.", "r²SCAN+rVV10": {"program": "VASP, shifted towards our DFT code", "charge": 1, "energy_eV": 0.96}, "HSE06": {"no_value": "It isn't settled in this method."}, "rev-vdW-DF2": {"program": "VASP, shifted towards our DFT code", "charge": 1, "energy_eV": 1.47}, "agreement": {"on_the_sign": "they agree", "spread_eV": 0.51, "spread_as_percent_of_the_mean_size": 42}}, "explaining_quantities": {"about": "These are for the first supercell, and the charges that came out stable, except those whose energy is only an estimate. Each functional relaxes from the last one's structure, and stops once it's predicted to gain under 8 meV more (16 in r²SCAN, after its first step), so distances may be a few hundredths of an Å off its own minimum, or still the last one's. One k-point can split bonds that should be equal, by as much as 6% for a soft centre in a narrow gap, and so a splitting of that size doesn't show a real distortion. A guest's move off its site may be false too. Orbitals are Kohn–Sham ones at the supercell's one k-point, which misses the band edges, and count from that functional's own valence-band top with no correction for the cell's charge, so they aren't transition levels. The nearest atoms needn't all be bonded.", "host_band_edges_on_r²SCAN+rVV10's_structure_with_the_mean_potentials_aligned": {"r²SCAN+rVV10": {"valence_band_top_eV": 0.0, "conduction_band_bottom_eV": 0.57}, "HSE06": {"valence_band_top_eV": -0.12, "conduction_band_bottom_eV": 0.6}}, "host_static_permittivity_in_r²SCAN_principal_values": [215.4, 215.4, 215.4], "r²SCAN+rVV10": {"moments_and_shares": "within VASP's atomic spheres", "by_charge": {"+2": {"nearest_atoms_Å": {"Se": [2.53, 2.54, 2.59, 2.59], "Pb": [2.96, 2.97, 3.06, 3.09]}, "largest_move_of_a_host_atom_Å": 0.38, "the_cell's_moment_μB": 4, "moment_on_the_guest_μB": 3.29, "highest_filled_orbital": {"eV": -0.27, "percent_on_the_guest": 53}, "lowest_empty_orbital": {"eV": 0.22, "percent_on_the_guest": 52}}, "+1": {"nearest_atoms_Å": {"Se": [2.61, 2.61, 2.63, 2.64], "Pb": [2.94, 2.97, 2.98, 2.98]}, "largest_move_of_a_host_atom_Å": 0.32, "the_cell's_moment_μB": 5, "moment_on_the_guest_μB": 3.56, "highest_filled_orbital": {"eV": 0.14, "percent_on_the_guest": 50}, "lowest_empty_orbital": {"eV": 0.83, "percent_on_the_guest": 6}}}}, "HSE06": {"moments_and_shares": "Hirshfeld's and Voronoi's, in our DFT code", "by_charge": {"+2": {"nearest_atoms_Å": {"Se": [2.53, 2.53, 2.59, 2.6], "Pb": [2.98, 2.99, 3.07, 3.1]}, "largest_move_of_a_host_atom_Å": 0.4, "the_cell's_moment_μB": 4, "moment_on_the_guest_μB": 3.59, "highest_filled_orbital": {"eV": -0.43, "percent_on_the_guest": 1}, "lowest_empty_orbital": {"eV": 0.76, "percent_on_the_guest": 42}}, "+1": {"nearest_atoms_Å": {"Se": [2.62, 2.62, 2.63, 2.65], "Pb": [2.95, 2.97, 2.98, 2.98]}, "largest_move_of_a_host_atom_Å": 0.33, "the_cell's_moment_μB": 5, "moment_on_the_guest_μB": 4.04, "highest_filled_orbital": {"eV": -0.04, "percent_on_the_guest": 32}, "lowest_empty_orbital": {"eV": 1.01, "percent_on_the_guest": 3}}}}, "DD-RSH-CAM": {"moments_and_shares": "Hirshfeld's and Voronoi's, in our DFT code", "by_charge": {"+2": {"nearest_atoms_Å": {"Se": [2.56, 2.57, 2.62, 2.63], "Pb": [3.0, 3.01, 3.08, 3.11]}, "largest_move_of_a_host_atom_Å": 0.41, "the_cell's_moment_μB": 4, "moment_on_the_guest_μB": 3.67, "highest_filled_orbital": {"eV": -0.47, "percent_on_the_guest": 1}, "lowest_empty_orbital": {"eV": 0.79, "percent_on_the_guest": 7}}, "+1": {"nearest_atoms_Å": {"Se": [2.66, 2.66, 2.66, 2.68], "Pb": [2.96, 2.97, 2.98, 2.99]}, "largest_move_of_a_host_atom_Å": 0.34, "the_cell's_moment_μB": 5, "moment_on_the_guest_μB": 4.19, "highest_filled_orbital": {"eV": -0.22, "percent_on_the_guest": 22}, "lowest_empty_orbital": {"eV": 0.83, "percent_on_the_guest": 3}}}}}, "structure": {"host": {"relaxed_in": "r²SCAN+rVV10", "relaxed_by": "our DFT code", "cell": {"a": 6.141}, "sites": [["Pb", "4a", 0, 0, 0], ["Se", "4b", 0.5, 0.5, 0.5]], "starting_structure": "a measured one from the Crystallography Open Database"}, "defect_in_r²SCAN+rVV10": {"supercell_vectors_Å": [[9.211, 0.0, -9.211], [0.0, 9.211, -9.211], [9.211, 9.211, 0.0]], "the_16_nearest_atoms_from_the_guest_by_charge_Å": {"+2": [["Se", 1.56, -1.27, 1.54], ["Se", -1.54, -1.3, -1.55], ["Se", 1.47, 1.55, -1.46], ["Se", -1.45, 1.57, 1.47], ["Pb", -1.77, -1.67, 1.69], ["Pb", 1.69, -1.67, -1.78], ["Pb", 1.71, 1.89, 1.7], ["Pb", -1.75, 1.85, -1.75], ["Pb", 1.52, -4.48, 1.5], ["Pb", 1.51, -1.43, 4.58], ["Pb", 4.6, -1.43, 1.5], ["Se", -1.51, -4.57, 1.52], ["Se", -1.53, -1.42, 4.6], ["Pb", -1.6, -4.51, -1.61], ["Se", 1.53, -4.58, -1.53], ["Se", 4.62, -1.42, -1.54]], "+1": [["Se", -1.51, 1.48, 1.53], ["Se", 1.53, 1.48, -1.51], ["Se", -1.51, -1.53, -1.51], ["Se", 1.53, -1.52, 1.52], ["Pb", 1.7, 1.71, 1.69], ["Pb", -1.74, 1.67, -1.73], ["Pb", 1.67, -1.75, -1.74], ["Pb", -1.74, -1.74, 1.67], ["Pb", 1.48, 4.56, -1.58], ["Pb", -1.59, 4.56, 1.48], ["Pb", 4.57, 1.5, -1.58], ["Pb", 4.57, -1.58, 1.51], ["Pb", -1.58, 1.5, 4.57], ["Pb", 1.5, -1.58, 4.57], ["Pb", 1.5, -4.62, 1.5], ["Pb", 1.52, 1.51, -4.63]]}}}, "notes": {"on all the methods": ["Charges from +4 to 0 were calculated, in a supercell of 54 atoms whose images lie 13.0 Å apart. There, at one mean-value k-point, away from Γ, VASP relaxed 77 defect structures with PBEsol, and then, with r²SCAN+rVV10, the best at each charge that the defect held. A relaxation stops, often at its first step in the second functional, once it is predicted to gain under 4 meV more in the first or 8 meV in the second (16 after its first step), and that gain is counted. One that runs out of steps may have up to 50 meV left. The size correction (after Kumagai and Oba) uses a static permittivity of over 200. Of the structures in PBEsol, 48 began from random places, at charges of +3, +2 and +1. An earlier best structure at each such charge was also relaxed further in PBEsol, towards a tolerance of 0.2 meV. Where PBEsol left other forms near the best there, the lowest few were relaxed in r²SCAN+rVV10 too. Last, two in PBEsol began from the best structure of a nearby charge. That stage found no clearly lower state that is counted.", "Only its likeliest places and some random ones were calculated, so a lower one may have been missed.", "A guest that takes a host atom's site, and leaves that atom between the others, can count as this defect too, but the search often misses such forms. The values aren't compared with those of the two as separate defects, which may cost less.", "Only the nearest neighbours are listed, so longer bonds may be left out.", "Every value leaves out spin–orbit coupling, which in r²SCAN+rVV10 narrows the host's gap by 0.54 eV (95%).", "The host was relaxed with its symmetry kept. On a coarser k-mesh that both codes took, VASP's gap with the supercell's PAW files differs from our DFT code's in HSE06 by +0.020 eV (+2.7%), and in DD-RSH-CAM by +0.061 eV (+11.4%). The conduction-band bottom is set by our DFT code's gap, so depths below it from VASP's cells would change by as much against VASP's own.", "DD-RSH-CAM's share of exact exchange comes from the electronic permittivity in r²SCAN, and wasn't made self-consistent. Fitted to the screening in the random-phase approximation on r²SCAN's bands, its inverse range is 1.19 Å⁻¹.", "Spin–orbit coupling closes the host's gap in r²SCAN, or nearly does, and may invert its bands, so that gap's change may understate how far the edges move.", "The search can still miss a lower structure. In 91 settled defects of a random sample, twelve further random starting structures at each charge that they held lowered the least energy at some Fermi level by over 0.1 eV in 11, in r²SCAN's first supercell. The median of those falls was 0.4 eV (17% of the gap), and the largest 1.9 eV. Counting unstable charges too, 27 of 424 states fell by over 0.1 eV. This record's search had one more round than was tested there, and how often that still misses a structure wasn't measured.", "To scale any error here, 0.1 eV is 14% of this crystal's gap in HSE06. The tests and other runs of ours that the methods' notes cite mostly used earlier builds of the programs."], "on r²SCAN+rVV10": ["Aligned by the mean electrostatic potential, HSE06's valence-band top lies 0.12 eV below r²SCAN+rVV10's, and its conduction-band bottom 0.03 eV above r²SCAN+rVV10's, whose gap is 0.57 eV with the supercell's settings. Unless it is said below, a deep level stays put while those edges move, so its depth changes by that edge's shift.", "With r²SCAN+rVV10, VASP also relaxed the states that are stable or nearly so in a larger supercell, of 128 atoms whose images lie 17.4 Å apart, and corrected them likewise. That changed their energies by +0.08 eV at +3, +0.06 eV at +2 and 0.00 eV at +1. In that cell they and the perfect crystal were last relaxed with four k-points in place of one, which by itself changed their energies by up to 0.04 eV. The results include those changes, while the structures and the relaxation that follows a capture are the first cell's. Any other charge takes the change of the nearest one that was repeated. Counting from the valence-band top, the first cell alone gave (+2/+1) at 0.25 eV; (+1/0) not settled.", "The level (+1/0) isn't given: a further electron may well be held like the one before it, but this method can't show how deeply. It isn't known whether the defect can turn negative.", "At a charge of +2, with four unpaired electrons and 93% of the atoms' spin on one Cr, it has 4 Se at 2.53 to 2.59 Å and 3 Pb at 2.96 to 3.06 Å. At a charge of +1, with five unpaired electrons and 90% of the atoms' spin on one Cr, it has 4 Se at 2.61 to 2.64 Å and 4 Pb at 2.94 to 2.98 Å.", "From its element at 0 K, whatever else that would form, it costs 0.17 eV less.", "At a charge of +2 the defect can capture an electron from the conduction-band bottom, which frees 0.53 eV. The atoms then move, by 3.4 amu^½ Å in mass-weighted distance, and give 0.22 eV to phonons, so the emission peaks at 0.32 eV. Of that relaxation, 0.09 eV is the correction for the cell's size, mostly for the ions' polarisation beyond it. The motion and its forces are only those within the cell. By the forces that set off that motion, the phonons' mean energy is 14 meV, and so the Huang–Rhys factor is 15. That makes the band 0.13 eV wide at half its height in the cold, and 0.25 eV at 300 K. The two states' parabolas cross 0.12 eV up, which is the classical barrier to capture without light. Any error in HSE06's gap passes into these energies. Stiff modes rule the phonons' mean energy, so the Huang–Rhys factor is a lower bound. This isn't the light of a transition within Cr's own d or f shells, which wasn't calculated. In our tests of an earlier version of this method in GaN, emission peaks were 0.15 to 0.9 eV too low, or 4 to 26% of its gap.", "Where Cr has a partly filled d or f shell, its levels are less sure, since r²SCAN misplaces such a shell. That near the valence-band top, and at so high a charge, (+2/+1) may not lie in the gap at all, given the error of the correction for the cell's size.", "These further numbers aren't settled. By r²SCAN+rVV10's own states, at +4, +3, +2, +1 and 0, (+1/0) lies 2.73 eV inside the conduction band. A level so far inside a band says little of the defect, since one of its two states is then far from the lowest at its charge.", "These numbers aren't settled, and are only for information. With the Fermi level at the valence-band top, the formation energy came out at 1.49 eV or less at a charge of 0. A bound isn't a run's energy, but that of the next charge with a weakly bound carrier added.", "The chemical potentials rest on energies at 0 K in r²SCAN+rVV10, by our DFT code, of the elements, the host and any competing phases, each relaxed within its symmetry and searched for lower magnetic states in small cells. Those phases were picked from lists of known and predicted crystals by earlier calculations and learned potentials' estimates, so one may have been missed. Unmeasured cells that seem to be only the host with a little of the guest weren't counted."], "on HSE06": ["Our DFT code then relaxed the perfect cell and five of the defect's structures in HSE06, on the same lattice but without dispersion forces. The perfect cell's atoms hardly moved. The valence-band top is the perfect cell's highest level, moved by HSE06's step from its k-point to the true top, and the gap of 0.7 eV is HSE06's by our DFT code.", "At each structure's end our DFT code searched for a lower electronic state, with the net spin free. The atoms were held in that search, so it can miss a state that is lower only once they have moved. At a charge of 0 it found a state 2.77 eV lower, with a net moment of 4.0 μB, which isn't counted, since a carrier is in a band or a wide orbital there, which gains too much by exchange with itself in so small a cell.", "With r²SCAN+rVV10, VASP also relaxed the states that are stable or nearly so in a larger supercell, of 128 atoms whose images lie 17.4 Å apart, and corrected them likewise. That changed their energies by +0.08 eV at +3, +0.06 eV at +2 and 0.00 eV at +1. In that cell they and the perfect crystal were last relaxed with four k-points in place of one, which by itself changed their energies by up to 0.04 eV. HSE06 wasn't run in that cell, and its energies at those charges are given the same changes. Any other charge takes the change of the nearest one that was repeated.", "As the Fermi level rises through the gap, the defect's charge goes from +2 to +1, then 0. (+2/+1) lies 0.21 eV above the valence-band top and 0.51 eV below the conduction-band bottom. (+1/0) isn't settled: at a charge of 0, a further electron may well be held like the one before it, but this method can't show by how much. It isn't known whether the defect can turn negative.", "Counting from the valence-band top, the study from r²SCAN+rVV10's energies, in the same gap, has (+2/+1) at 0.19 eV; (+1/0) not settled.", "At a charge of +2, with four unpaired electrons and 89% of the atoms' spin on one Cr, it has 4 Se at 2.53 to 2.60 Å and 3 Pb at 2.98 to 3.07 Å. At a charge of +1, with five unpaired electrons and 81% of the atoms' spin on one Cr, it has 4 Se at 2.63 Å and 4 Pb at 2.95 to 2.98 Å.", "The defect's own relaxation in HSE06 gained 0.01 eV at +3, 0.01 eV at +2, 0.01 eV at +1 and 0.12 eV at 0.", "At a charge of +2 the defect can capture an electron from the conduction-band bottom, which frees 0.51 eV. The atoms then move, by 3.7 amu^½ Å in mass-weighted distance, and give 0.29 eV to phonons, so the emission peaks at 0.23 eV. Of that relaxation, 0.10 eV is the correction for the cell's size, mostly for the ions' polarisation beyond it. The motion and its forces are only those within the cell. By the forces that set off that motion, the phonons' mean energy is 16 meV, and so the Huang–Rhys factor is 18. That makes the band 0.16 eV wide at half its height in the cold, and 0.29 eV at 300 K. The two states' parabolas cross 0.04 eV up, which is the classical barrier to capture without light. Any error in HSE06's gap passes into these energies. Stiff modes rule the phonons' mean energy, so the Huang–Rhys factor is a lower bound. This isn't the light of a transition within Cr's own d or f shells, which wasn't calculated. By these energies so much of what the capture frees goes to phonons that it would hardly give light, so its peak and width are only for information. This hybrid's light, as it's calculated here, wasn't checked against measurement.", "Where Cr has a partly filled d or f shell, its levels are less sure, since its starting structures and spins come from semilocal functionals, and a hybrid too can misplace such a shell. That near the valence-band top, and at so high a charge, (+2/+1) may not lie in the gap at all, given the error of the correction for the cell's size.", "These further numbers aren't settled. Another state at a charge of 0 isn't counted, since some of the charge is in a band. If it is counted, then by HSE06's own states, at +3, +2, +1 and 0, (+1/0) lies 0.20 eV inside the conduction band. The energy of so spread an electron depends on the cell. At its one k-point, the perfect crystal's lowest empty level lies 0.36 eV above the conduction-band bottom, and the electron gains up to 0.08 eV by exchange with itself."], "on DD-RSH-CAM": ["Our DFT code then relaxed the perfect cell and six of the defect's structures in DD-RSH-CAM, on the same lattice but without dispersion forces. The perfect cell's atoms hardly moved. The valence-band top is the perfect cell's highest level, moved by DD-RSH-CAM's step from its k-point to the true top, and the gap of 0.5 eV is DD-RSH-CAM's by our DFT code. DD-RSH-CAM's share of exact exchange falls from 100% at short range to 6% at long range, which is the inverse of the crystal's electronic permittivity, and is half way between at 0.4 Å.", "At each structure's end our DFT code searched for a lower electronic state, with the net spin free. The atoms were held in that search, so it can miss a state that is lower only once they have moved. At a charge of 0 it found a state 2.98 eV lower, with a net moment of 4.0 μB, which isn't counted, since a carrier is in a band or a wide orbital there, which gains too much by exchange with itself in so small a cell.", "At a charge of +3 the defect was also relaxed from the structure and spin that it has in HSE06, which gave no clearly lower state that it holds tightly.", "With r²SCAN+rVV10, VASP also relaxed the states that are stable or nearly so in a larger supercell, of 128 atoms whose images lie 17.4 Å apart, and corrected them likewise. That changed their energies by +0.08 eV at +3, +0.06 eV at +2 and 0.00 eV at +1. In that cell they and the perfect crystal were last relaxed with four k-points in place of one, which by itself changed their energies by up to 0.04 eV. DD-RSH-CAM wasn't run in that cell, and its energies at those charges are given the same changes. Any other charge takes the change of the nearest one that was repeated.", "As the Fermi level rises through the gap, the defect's charge goes from +2 to +1, then 0. (+2/+1) lies 0.24 eV above the valence-band top and 0.29 eV below the conduction-band bottom. (+1/0) isn't settled: at a charge of 0, a further electron may well be held like the one before it, but this method can't show by how much. It isn't known whether the defect can turn negative.", "Counting from the valence-band top, the study from r²SCAN+rVV10's energies, in HSE06's gap of 0.7 eV, has (+2/+1) at 0.19 eV; (+1/0) not settled. That puts (+2/+1) 0.53 eV below HSE06's conduction-band bottom.", "At a charge of +2, with four unpaired electrons and 92% of the atoms' spin on one Cr, it has 4 Se at 2.56 to 2.63 Å and 4 Pb at 3.00 to 3.11 Å. At a charge of +1, with five unpaired electrons and 84% of the atoms' spin on one Cr, it has 4 Se at 2.66 Å and 4 Pb at 2.96 to 2.99 Å.", "In DD-RSH-CAM some of the charge is in a band at a charge of +3, so that state is left out.", "The defect's own relaxation in DD-RSH-CAM gained 0.03 eV at +2, 0.02 eV at +1 and 0.54 eV at 0.", "At a charge of +2 the defect can capture an electron from the conduction-band bottom, which frees 0.29 eV. The atoms then move, by 3.7 amu^½ Å in mass-weighted distance, and give 0.28 eV to phonons, so the emission peaks at 0.02 eV. Of that relaxation, 0.12 eV is the correction for the cell's size, mostly for the ions' polarisation beyond it. The motion and its forces are only those within the cell. By the forces that set off that motion, the phonons' mean energy is 15 meV, and so the Huang–Rhys factor is 19. That makes the band 0.15 eV wide at half its height in the cold, and 0.29 eV at 300 K. The two states' parabolas cross 0.00 eV up, which is the classical barrier to capture without light. Any error in DD-RSH-CAM's gap passes into these energies. Stiff modes rule the phonons' mean energy, so the Huang–Rhys factor is a lower bound. This isn't the light of a transition within Cr's own d or f shells, which wasn't calculated. By these energies so much of what the capture frees goes to phonons that it would hardly give light, so its peak and width are only for information. This hybrid's light, as it's calculated here, wasn't checked against measurement.", "Where Cr has a partly filled d or f shell, its levels are less sure, since its starting structures and spins come from semilocal functionals, and a hybrid too can misplace such a shell. That near the valence-band top, and at so high a charge, (+2/+1) may not lie in the gap at all, given the error of the correction for the cell's size.", "These further numbers aren't settled. Another state at a charge of 0 isn't counted, since some of the charge is in a band. If it is counted, then by DD-RSH-CAM's own states, at +3, +2, +1 and 0, (+1/0) lies 0.19 eV inside the conduction band. The energy of so spread an electron depends on the cell. At its one k-point, the perfect crystal's lowest empty level lies 0.36 eV above the conduction-band bottom, and the electron gains up to 0.10 eV by exchange with itself."]}, "run_times": ["HSE06 single point, with a search for lower states, in our DFT code, 2 runs (54 to 55 atoms): 526 to 1,053 s each on 8 vCPUs (AMD EPYC, Intel Xeon).", "HSE06 relaxation, with a search for lower states, in our DFT code, 6 runs (54 to 55 atoms): 177 to 4,227 s each on 8 vCPUs (AMD EPYC, Intel Xeon).", "HSE06 band edges of the host in our DFT code (2 atoms): 6 s on 16 vCPUs (AMD EPYC).", "DD-RSH-CAM single point, with a search for lower states, in our DFT code, 2 runs (54 to 55 atoms): 968 to 1,231 s each on 8 vCPUs (Intel Xeon).", "DD-RSH-CAM relaxation, with a search for lower states, in our DFT code, 8 runs (54 to 55 atoms): 617 to 9,679 s each on 8 vCPUs (AMD EPYC, Intel Xeon).", "DD-RSH-CAM band edges of the host in our DFT code (2 atoms): 7 s on 16 vCPUs (AMD EPYC).", "HSE06 single point of a reference in our DFT code (2 atoms): 29 s on 8 vCPUs (AMD EPYC).", "r²SCAN+rVV10 single point, with a search for lower states, in our DFT code, 3 runs (54 to 55 atoms): 168 to 229 s each on 8 vCPUs (Intel Xeon).", "r²SCAN+rVV10 single point of a reference in our DFT code (2 atoms): 6 s on 8 vCPUs (AMD EPYC)."]}